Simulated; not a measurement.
{"formula": "Mo2BC", "space_group": "Cmcm", "property": "the elastic constants, and the bulk, shear and Young's moduli", "method": {"name": "small strains, starting from the crystal as relaxed in rVV10", "program": "VASP 6.6.1", "run_in": "rVV10", "as_run": ["VASP strained the relaxed crystal, in rVV10."], "in_general": "The cell is strained slightly along each independent direction, its atoms are relaxed, and the elastic constants are read from the stresses, in the ground state's own method and magnetic order. The moduli are Hill's means for a dense polycrystal at 0 K. They say how a perfect crystal gives at first, and nothing of when it yields or breaks. Our DFT code, VASP or ABINIT gives the forces and stresses, and our own scripts fit the constants to them. Outside our DFT code they also relax the atoms, and they correct VASP's stress for its cutoff."}, "notes": ["VASP strained the relaxed crystal, in rVV10."], "values": {"bulk_modulus_in_GPa": 305, "shear_modulus_in_GPa": 179, "Young's_modulus_in_GPa": 449}, "structure": {"cell": {"a": 3.125, "b": 17.6, "c": 3.09}, "sites": [["Mo", "4c", 0, 0.0717, 0.25], ["Mo", "4c", 0, 0.3155, 0.25], ["B", "4c", 0, 0.4723, 0.25], ["C", "4c", 0, 0.1914, 0.25]], "relaxed_in": "rVV10", "starting_structure": "a calculated one from the Materials Project"}, "notes_on_the_results": {"notes": ["Elastic constants in GPa (atoms relaxed under strains of about 2%, x along a and y in the plane of a and b): C₁₁ = 507, C₁₂ = 199, C₁₃ = 205, C₂₂ = 518, C₂₃ = 189, C₃₃ = 538, C₄₄ = 167, C₅₅ = 244, C₆₆ = 172.", "A polycrystal, by Hill's mean: bulk modulus 305 GPa, shear modulus 179 GPa, Young's modulus 449 GPa, Poisson's ratio 0.25."]}, "run_times": {"this_calculation": ["The learned potential PET-OMat, finite-difference Hessian to precondition DFT's relaxation, 6 runs (8 atoms): 9 to 10 s each on 4 vCPUs (AMD EPYC), summing to 58 s.", "VASP, rVV10 relaxation in a fixed cell for the elastic constants, 6 runs (8 atoms, 22×22×22 k-mesh): from 2.4 h (5 steps) to 4.0 h (6 steps) on 16 vCPUs, summing to 19 h.", "Together these used 306 vCPU-hours."]}}